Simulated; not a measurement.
{"material": "Hf0.25Zr0.75O2 with Gd on 12.5% of the cation sites and compensating vacancies on 3.12% of the O sites, stress-free", "series": ["Fluorite oxides with 4 Gd on cation sites and 2 anion vacancies, in a cell of 32 formula units, stress-free: the host changes", "Hf0.25Zr0.75O2 with 4 X on cation sites and 2 anion vacancies, in a cell of 32 formula units, stress-free: the element X changes", "Hf0.25Zr0.75O2 with 2n Gd on cation sites and n anion vacancies, in a cell of 32 formula units, stress-free: the number n changes"], "method": "Plane-wave PAW DFT in our DFT code, with static nuclei, in a neutral periodic cell of 32 formula units, Zr21Hf7Gd4O62. Structures were searched with the learned potential PET-MAD, which also proposed the steps, and relaxed on r²SCAN+rVV10's forces at the k-point (¼, ¼, ¼). Values in r²SCAN, PBEsol and LDA are each relaxed again in that functional, on its own lattice, and HSE06's are single points on the r²SCAN+rVV10 structures. Energies, gaps and charges are taken on four k-points that include Γ, after a search for lower electronic states, which also tries spin in the main method, and in the others if the gap is narrow. A gap is between the last filled and the first empty level there, a defect's included. The smooth cutoff is centred at 570 eV, or 510 eV in HSE06. The cell's edges are free and its angles held. The polar phase's long axis is a, its polar and spacer layers alternate along b, and its polar axis is c. Space groups are those of the pure oxides. The starting state was tested for a plateau by relaxing its atoms further, towards 0.001 eV/Å, and then its cell if they moved, and any fall of over 0.5 meV per formula unit was kept. The reversed states and any minimum on a route weren't tested so. The cations are in one fixed quasi-random arrangement. The 4f shell of Gd is held in the core. Coordinations are Hoppe's effective ones, with their weighted bond lengths. The dopants' and vacancies' sites aren't searched again in the reversed state, so it can differ in energy. Uniform reversal is a climbing elastic band on which the rows of anions along c are held in step, as is the ions' net shift along a and b. The atoms are otherwise free. A barrier is its top over the starting state. That top wasn't tested for a second unstable direction, so a lower way may lie beside it. The polarisation is half the charge that a reversal moves along c, by Berry phases. Those phases, and the images' and the reversed state's energies, are at (¼, ¼, ¼). The steepest slope is the field along c at which the band's own path would run downhill throughout. Nothing is relaxed in a field, so it only estimates the intrinsic coercive field. Real films switch by nuclei and moving walls, at lower fields.", "known_errors": ["The checks against measurements give mean differences, for r²SCAN+rVV10 unless another method is named. Our marks were set beforehand. A value's is in brackets, and changes between compositions or stresses have to be within 50% of their size, with 80% going the right way.", "The polarisation by the tetragonal route, against spontaneous ones inferred from Y-doped HfO2 films: 12% off on 3 values (mark 20%). This met our marks.", "That polarisation, against √3 times the remanent one of (111) HfO2 films with Ce, Y or Zr: 2.1 times as large on 5 values (mark 20%); the changes are 46% off; 2 of 2 go the right way. This missed our marks. A remanent value counts only the part of a film that is polar and switches.", "The steepest slope of a uniform reversal's energy against its polarisation, on the route where it's least, against the coercive fields along c of (111) HfO2 films with Ce, Y or Zr: 7.7 times as large on 5 values (mark 50%). This missed our marks. Films switch by nuclei and moving walls.", "Barriers have no measured values. Other dopants weren't checked, nor the effects of vacancies or strain.", "VASP's r²SCAN+rVV10 differs by 4% on 22 barriers (of 74 meV per formula unit on average).", "In undoped crystals, on 24 barriers (of 106 meV per formula unit on average), the differences from the RPA are 5% for r²SCAN+rVV10, 7% for r²SCAN, 5% for PBEsol, 9% for LDA and 12% for HSE06.", "The free path is searched twice, the second time harder, and the lower sound one is kept. ", "Our DFT code warns that the Berry phases' mesh is coarse, but 2×2×4 k-points changed 15 polarisations by 0.3% at most.", "Another quasi-random arrangement of the dopants changed 48 uniform barriers by 11% on average, and 37 meV per formula unit at most."], "doubts": ["Some of these results are doubtful; see the notes after them."], "starting_state": {"r²SCAN+rVV10": {"a_b_c_A": [5.249, 5.125, 5.127], "volume_per_cation_site_A3": 34.48, "by_element": {"Gd": {"coordination": 7.1, "bond_A": 2.328, "bader_charge_e": 2.21}, "Zr": {"coordination": 6.4, "bond_A": 2.139, "bader_charge_e": 2.68}, "Hf": {"coordination": 6.6, "bond_A": 2.131, "bader_charge_e": 2.72}, "O": {"coordination": 3.3, "bond_A": 2.153, "bader_charge_e": -1.36}}, "mean_anion_shifts_from_fluorite_A": {"tetragonal_along_a": 0.28, "polar_along_c": 0.181, "antipolar_along_c": 0.164}}, "gap_eV": {"r²SCAN+rVV10": 4.1, "HSE06": 5.19}}, "uniform_reversal": {"by the tetragonal structure": {"motion": "The threefold oxygens go back through their fluorite sites, and the same layers end polar.", "no_band_to_a_reversed_state": "In r²SCAN+rVV10 the reversed state relaxed to a structure nearer to the tetragonal phase. It ended 0.35 Å rms from the pure tetragonal phase, with 6 atoms over 0.7 Å from its sites, and 50% of the way to the polar phase.", "r²SCAN+rVV10": {"tetragonal_minimum": "a distorted one, in which only 48% of the Hf and Zr that could have eight bonds keep them", "anions'_mean_travel_against_the_cations_A": 0.226, "effective_charge_of_an_anion_over_that_travel_e": -2.03, "images": {"charge_switched_uC_per_cm2": [0.0, 4.9, 11.4, 18.7, 27.4, 35.6, 41.2], "energy_meV_per_formula_unit": [0.0, 3.5, 5.0, 3.1, -7.2, -20.5, -26.5], "largest_force_left_eV_per_A": 0.07}}, "top": {"r²SCAN+rVV10": {"a_b_c_A": [5.231, 5.132, 5.129], "volume_per_cation_site_A3": 34.42, "by_element": {"Gd": {"coordination": 7.3, "bond_A": 2.34, "bader_charge_e": 2.22}, "Zr": {"coordination": 6.5, "bond_A": 2.144, "bader_charge_e": 2.69}, "Hf": {"coordination": 6.3, "bond_A": 2.116, "bader_charge_e": 2.72}, "O": {"coordination": 3.3, "bond_A": 2.154, "bader_charge_e": -1.36}}, "mean_anion_shifts_from_fluorite_A": {"tetragonal_along_a": 0.247, "polar_along_c": 0.111, "antipolar_along_c": 0.099}}, "gap_eV": {"r²SCAN+rVV10": 4.14, "HSE06": 5.23}}}, "with the layers changing roles": {"motion": "The spacer layers turn polar as the polar ones turn into spacers. Halfway is the Pbcn structure, or the tetragonal one where the antipolar shift vanishes.", "no_band_to_a_reversed_state": "In r²SCAN+rVV10 the reversed state relaxed to a structure nearer to the tetragonal phase. It ended 0.27 Å rms from the pure tetragonal phase, with 1 atom over 0.7 Å from its sites, and 18% of the way to the polar phase."}, "across the cation planes": {"motion": "The threefold oxygens go on through a plane of cations, by the Pbcm structure. That moves charge the opposite way to the other two routes.", "no_band_to_a_reversed_state": "In r²SCAN+rVV10 the reversed state relaxed to a structure nearer to the tetragonal phase. It ended 0.32 Å rms from the pure tetragonal phase, with 3 atoms over 0.7 Å from its sites, and 28% of the way to the antipolar phase."}}, "notes_on_the_results": {"doubts": ["The cell that is listed as the polar phase is strongly distorted, and lies 38% of the way to the tetragonal phase. The other energies count from it.", "Of two searches for the stress-free polar phase, before any neutral vacancy was added, the less distorted cell was kept, which lay 38% of the way to another phase or variant. The other, at 43%, was 27 meV per formula unit lower in r²SCAN+rVV10.", "In LDA, the polar phase distorted past our own limits for counting it as that phase, or changed its variant. It ended 0.30 Å rms from the pure polar phase, with 6 atoms over 0.7 Å from its sites, and 39% of the way to the tetragonal phase."]}, "run_times": ["tighter r²SCAN+rVV10 relaxations of the phases in our DFT code, 11 runs (94 atoms): 58 to 102 s each on 8 vCPUs (AMD EPYC 9755, Intel Xeon 6975P-C).", "one route's r²SCAN+rVV10 relaxations and elastic bands in our DFT code, with starts and steps from PET-MAD, 3 runs (94 atoms): 362 to 1,402 s each on 8 vCPUs (AMD EPYC 9755).", "r²SCAN+rVV10 single points in our DFT code, with a search for lower electronic states and Bader charges (94 atoms): 1,038 s on 8 vCPUs (AMD EPYC 9755).", "the phases, bands and saddle relaxed again in r²SCAN, in our DFT code, with steps from PET-MAD (94 atoms): 344 s on 8 vCPUs (AMD EPYC 9755).", "tighter r²SCAN relaxations of the phases in our DFT code (94 atoms): 227 s on 8 vCPUs (AMD EPYC 9755).", "r²SCAN single points in our DFT code, with a search for lower electronic states (94 atoms): 347 s on 8 vCPUs (AMD EPYC 9755).", "the phases, bands and saddle relaxed again in PBEsol, in our DFT code, with steps from PET-MAD (94 atoms): 292 s on 8 vCPUs (AMD EPYC 9755).", "tighter PBEsol relaxations of the phases in our DFT code (94 atoms): 253 s on 8 vCPUs (AMD EPYC 9755).", "PBEsol single points in our DFT code, with a search for lower electronic states (94 atoms): 212 s on 8 vCPUs (AMD EPYC 9755).", "the phases, bands and saddle relaxed again in LDA, in our DFT code, with steps from PET-MAD (94 atoms): 233 s on 8 vCPUs (AMD EPYC 9755).", "tighter LDA relaxations of the phases in our DFT code (94 atoms): 198 s on 8 vCPUs (AMD EPYC 9755).", "LDA single points in our DFT code, with a search for lower electronic states (94 atoms): 169 s on 8 vCPUs (AMD EPYC 9755).", "HSE06 single points in our DFT code, with a search for lower electronic states (94 atoms): 44 s on one H100.", "r²SCAN+rVV10 single points in our DFT code, with a search for lower electronic states and Berry phases (94 atoms): 411 s on 8 vCPUs (AMD EPYC 9755).", "r²SCAN+rVV10 single points in our DFT code, with a search for lower electronic states (94 atoms): 198 s on 8 vCPUs (AMD EPYC 9755)."]}